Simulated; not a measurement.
{"property": "how strain changes a point defect's energies", "host": "C11b MoSi2", "formula": "MoSi2", "defect": "Ru on a site of Mo", "symbol": "Ru_Mo", "method": "Plane-wave PAW DFT, in a supercell of 108 sites with 6×6×4 k-points, Methfessel–Paxton smearing of 0.2 eV and the defect's own symmetry, at 0 K and without vibrations, dispersion or spin–orbit coupling. It started on that site and was rattled and relaxed, and no other site was searched. PBEsol relaxed the atoms to 0.005 eV/Å without strain, and to 0.01 at each strain of the series. r²SCAN and RPBE each moved the atoms again, without strain. Each method has its own lattice and elastic constants, and its cutoff's middle is 390 eV in PBEsol, 450 eV in r²SCAN and 390 eV in RPBE. Each relaxed cell was searched for lower electronic states of that symmetry. A strained one starts from the unstrained structure and magnetic order, so another form may come lower under strain. Dipoles come from the stress less the perfect supercell's, averaged over the defect's own symmetry.", "known_error": "On about 4×4×4 k-points the main method (PBEsol, or RPBE in Fe, Co and Ni) missed 63 measured volumes of solutes and vacancies in elemental metals by just over 25% of their mean size on average, with every clear sign right, which narrowly fails a mark that was set beforehand. It was worst in iron and for both vacancies that were checked, whose contractions came out about twice the measured ones. No compound was checked. The series' departures from straight lines depend on the k-mesh, and are unsure.", "definitions": "Strain and stress are positive in tension. The conventional cell's a lies along x and its b in the plane of x and y, and tensors are listed as xx, yy, zz, yz, xz and xy. The elastic dipole is minus the formation energy's slope in the strain, with the atoms' chemical potentials fixed. The relaxation volume is that energy's slope in the pressure, where 1 Å³ is 6.24 meV/GPa. It's the crystal's change of volume at a fixed number of sites. An atom's listed neighbours are only its nearest, and may leave out bonds that are over about a tenth longer. Under biaxial strain the crystal is a film on the named plane with a free face, and under uniaxial stress a bar along the named direction with free sides, both by linear elasticity.", "notes": ["In this host the slopes under biaxial strain or uniaxial stress may depend on the k-mesh. In three of eight repeats on a finer k-mesh in non-cubic metals, a single defect's slope under biaxial strain or uniaxial stress moved by 12 to 17%, while its volume held."], "host_crystal": {"space_group": "I4/mmm", "a_b_c_Å": {"PBEsol": [3.19, 3.19, 7.82], "r²SCAN": [3.202, 3.202, 7.818], "RPBE": [3.231, 3.231, 7.904]}, "volume_per_atom_Å3": {"PBEsol": 13.27, "r²SCAN": 13.36, "RPBE": 13.75}, "bulk_modulus_GPa": {"PBEsol": 219, "r²SCAN": 218, "RPBE": 198}, "elastic_constants_in_PBEsol_GPa": {"C11": 416, "C12": 121, "C13": 95, "C33": 523, "C44": 206, "C66": 201}}, "structure_in_PBEsol": {"point_group_within_0.04_Å": "4/mmm", "in_words": "One Ru has 10 Si at 2.62 to 2.63 Å, and lies on a site of Mo, which in the perfect crystal has 10 neighbours at a mean 2.60 Å.", "nearest_atoms_Å": ["Ru 0.00 0.00 0.00", "Si 1.61 -1.61 -1.30", "Si 1.61 -1.61 1.30", "Si -1.61 1.61 -1.30", "Si -1.61 1.61 1.30", "Si -1.61 -1.61 -1.30", "Si -1.61 -1.61 1.30", "Si 1.61 1.61 -1.30", "Si 1.61 1.61 1.30", "Si 0.00 0.00 2.63", "Si 0.00 0.00 -2.63"]}, "Bader_charges_and_volumes_in_PBEsol": "Ru -0.74 e and 16.5 Å³; the perfect host's Mo +0.04 e and 14.7 Å³; the perfect host's Si -0.02 e and 12.6 Å³", "elastic_dipole_eV": {"PBEsol": [-1.2, -1.2, -5.8, 0.0, 0.0, 0.0], "r²SCAN": [-1.2, -1.2, -6.5, 0.0, 0.0, 0.0], "RPBE": [-0.8, -0.8, -5.1, 0.0, 0.0, 0.0]}, "relaxation_volume_Å3": {"PBEsol": -1.8, "r²SCAN": -2.0, "RPBE": -1.7}, "slopes_of_the_formation_energy": {"meV_per_%_of_biaxial_strain": {"(0 0 1)": {"PBEsol": 3, "r²SCAN": 1, "RPBE": -2}}, "meV_per_%_of_strain_under_uniaxial_stress": {"[1 0 0]": {"PBEsol": 1, "r²SCAN": 0, "RPBE": -1}}}, "agreement_of_the_methods": "Each of the defect's volumes and slopes has 3 methods. Of the 1 that aren't close to zero, they agree on every sign, and their range is a median 15% of the largest size.", "series_in_PBEsol": {"hydrostatic_pressure": {"volume_change_%": [-1.5, 0.0, 1.5], "pressure_GPa": [3.39, 0.0, -3.16], "defect": {"change_in_formation_energy_meV": [-39, 0, 36], "mean_distance_from_Ru_to_its_10_nearest_Si_Å": [2.606, 2.619, 2.632]}}, "biaxial_strain_on_(0 0 1)": {"strain_%": [-2.0, -1.0, 0.0, 1.0, 2.0], "stress_GPa": [-10.84, -5.22, 0.0, 4.82, 9.27], "volume_change_per_unit_strain": 1.64, "defect": {"change_in_formation_energy_meV": [-28, -8, 0, -2, -15], "mean_distance_from_Ru_to_its_10_nearest_Si_Å": [2.594, 2.606, 2.619, 2.631, 2.644]}}, "uniaxial_stress_along_[1 0 0]": {"strain_%": [-1.0, 0.0, 1.0], "stress_GPa": [-3.78, 0.0, 3.65], "volume_change_per_unit_strain": 0.61, "defect": {"change_in_formation_energy_meV": [-10, 0, -8], "mean_distance_from_Ru_to_its_10_nearest_Si_Å": [2.614, 2.619, 2.623]}}}, "run_times": ["PBEsol relaxation, in the DFT code (108 atoms): 21 s on 32 vCPUs (AMD EPYC).", "PBEsol relaxation and search for lower states of the perfect supercell, in the DFT code (108 atoms): 67 s on 32 vCPUs (AMD EPYC).", "PBEsol relaxation and search for lower states, in the DFT code (108 atoms): 204 s on 32 vCPUs (AMD EPYC).", "PBEsol relaxations and searches for lower states under strain of the perfect supercell, in the DFT code, 3 runs (108 atoms): 133 to 243 s each on 32 vCPUs (AMD EPYC).", "PBEsol relaxations and searches for lower states under strain, in the DFT code, 3 runs (108 atoms): 343 to 710 s each on 32 vCPUs (AMD EPYC, Intel Xeon).", "r²SCAN relaxation and search for lower states of the perfect supercell, in the DFT code (108 atoms): 162 s on 32 vCPUs (AMD EPYC).", "r²SCAN relaxation and search for lower states, in the DFT code (108 atoms): 356 s on 32 vCPUs (AMD EPYC).", "RPBE relaxation and search for lower states of the perfect supercell, in the DFT code (108 atoms): 75 s on 32 vCPUs (AMD EPYC).", "RPBE relaxation and search for lower states, in the DFT code (108 atoms): 155 s on 32 vCPUs (AMD EPYC)."]}